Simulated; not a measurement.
{"material": "amorphous SiO₂/largely crystalline HfO₂ with an oxide layer of Gd, at 3.6×10¹⁴ cations/cm²", "family": "thinner and thicker dipole layers between amorphous silica and largely crystalline hafnia", "design": {"dopant": "Gd", "codopant": null, "share": 50, "cations": 4}, "added_cations_1e14_per_cm2": {"Gd": 3.63}, "method": "Learned potentials made this structure. NEP89 quenched the two films, and PET-MAD relaxed them, and then, with every mass set to 25 u, melted the middle of the stack at 5000 K, held it at 3200 K for 4.5 ps, cooled it to 1400 K in 9 ps and then to 100 K, and relaxed it. r²SCAN in VASP at 420 eV (PAW, Γ point, dipole correction) then relaxed it for up to 12 steps, towards 0.12 eV/Å. Atoms tagged 0 stayed where the potentials put them, and those tagged 2 moved as one body. A threshold shift is the vacuum step of a blank, which is the same stack with a layer of HfO₂, less this stack's. The learned potential is poor for open 4f shells, so it melted Y in place of Gd, and only the DFT relaxation tells the two apart. There Gd is trivalent, with its 4f electrons held in the core, so their levels are left out of the gap. Our DFT code has no PAW file of Eu, Gd or Yb with 4f in the core, so VASP calculated these cells. The undoped ones are our DFT code's. The blank's layer has as many cations as this one. What HSE06 adds to the blank is taken from a blank with eight. No cell was tested for whether bonds still join the silica to the hafnia.", "check_against_measurements": "At this dose the method failed its check. With La, Al and Y, mean shifts from the blank were 0.165 V off, where predicting no shift gives 0.166, though the three came out in the measured order. From the stack with no layer, which wasn't the check's zero, they were 0.05 V off. The measured values were interpolated or scaled from other doses, and the other elements and quantities are unchecked at this one. Measured with Gd alone, in other stacks: about −0.35 V from a cap of unknown dose, though +0.11 V without the gate's silicon overlayer (Caraveo-Frescas et al., Applied Physics Letters, 2012).", "limits": "There is no silicon channel, gate metal or fixed charge, and the layer was put at the interface by hand. The potentials have no explicit long-range electrostatics. PET-MAD's energies favour large dipoles more than r²SCAN's do, so it probably exaggerates differences between layers. The slab's free faces can set its gap. The melt's height is fixed by an assumed volume for each oxide, which the added thickness mostly repeats.", "note": "This is one small glass. Its step scatters from glass to glass by 0.6 to 1.2 V, depending on the layer, so only the mean of many is a prediction. A state's shares are of its weight inside VASP's PAW spheres, and another division would give other shares.", "zero_of_the_shifts": "The blank only adds HfO₂ to HfO₂, which should shift nothing, yet its vacuum step lies 0.21 ± 0.05 V from that of the stack with no layer, for an unknown cause. So the zero of these shifts is unsure by about that much, and those from the blank were mostly more negative than the measured ones.", "threshold_shift_of_all_cells_V": {"mean": -0.266, "standard_error": 0.08, "cells": 127, "mean_from_the_stack_with_no_layer": -0.051}, "r2SCAN": {"vacuum_step_hafnia_less_silica_eV": -1.678, "slab_gap_eV": 3.547, "highest_filled_state_shares": {"Si": 0.0, "O": 0.92, "Hf": 0.08, "Gd": 0.0}, "lowest_empty_state_shares": {"Si": 0.0, "O": 0.13, "Hf": 0.87, "Gd": 0.0}, "threshold_shift_V": 0.344, "largest_force_left_eV_per_angstrom": 0.058, "dopants": {"Gd": {"effective_coordination_number": 5.27, "oxygen_bond_angstrom": 2.292, "share_of_its_oxygens_on_Si": 0.71, "share_of_its_oxygens_on_Hf": 0.38}}, "Si_O_Si_bridges": 40, "oxygens_on_one_Si": 16, "O_O_bonds": 0}, "structure_from_the_learned_potentials": {"cell_angstrom": [10.5, 10.5, 28.0], "elements": "Si O O Si Si O O O O Si O O O Si O Si O Si O O O O Si O Si Si Si Si O O Si O O O Si Si Si Si O O O O Si O O O Si O O O O O O O O Si O O O O O O O O O Si O Si O Si O Si O O O Hf O O Hf O Hf Hf Hf O O Hf Hf O Hf O O O Hf O Hf O O O O O Hf Hf O O Hf O Hf O O O O O O Hf Hf O O Hf O O O O O Hf O Hf O O O Hf O Hf O O O Hf Hf O O Hf O O O O Gd O Gd O O Gd O O Gd O", "tags": "0111101011101010110111000111001100110100100001010011111111011110001000012122112121212112222112111121222122111121111221221211222222122112121121211111111111", "positions_angstrom": [[6.169, 8.598, 8.519], [5.594, 0.878, 12.772], [9.509, 3.068, 9.916], [8.675, 2.144, 11.041], [8.634, 5.947, 14.516], [3.147, 6.063, 6.759], [0.831, 5.837, 11.14], [7.966, 6.501, 6.016], [5.447, 8.102, 9.925], [6.161, 7.359, 11.262], [10.008, 10.082, 12.872], [3.481, 0.656, 8.179], [1.711, 5.66, 13.574], [1.668, 5.991, 7.45], [7.722, 7.26, 10.742], [1.436, 3.488, 6.15], [0.544, 7.851, 12.719], [0.21, 9.08, 11.717], [7.749, 8.847, 8.71], [2.881, 7.608, 11.174], [5.03, 0.83, 10.246], [3.298, 5.112, 10.54], [9.06, 3.06, 6.496], [9.16, 4.525, 7.14], [2.323, 1.757, 8.367], [0.498, 6.244, 12.66], [2.924, 5.05, 14.414], [2.248, 6.337, 10.471], [2.502, 4.258, 5.137], [5.231, 5.897, 5.359], [8.713, 7.808, 9.541], [6.981, 6.12, 14.115], [0.892, 1.212, 8.888], [1.892, 6.64, 8.929], [5.618, 1.825, 11.485], [10.0, 10.438, 14.509], [6.396, 6.218, 6.503], [5.977, 5.123, 13.148], [6.425, 4.864, 7.44], [9.197, 1.808, 7.529], [9.125, 7.158, 15.415], [5.918, 7.503, 7.359], [6.14, 3.351, 6.864], [2.119, 2.193, 6.814], [5.834, 2.175, 7.933], [2.995, 2.857, 9.316], [3.899, 4.96, 5.787], [5.906, 5.796, 11.682], [10.445, 3.09, 5.556], [4.702, 3.563, 6.114], [3.072, 0.412, 13.097], [1.974, 3.112, 11.735], [9.531, 5.757, 13.161], [9.223, 2.25, 12.538], [3.025, 5.97, 15.779], [3.17, 3.532, 10.795], [4.596, 3.073, 11.437], [9.115, 0.776, 10.155], [7.493, 2.953, 5.981], [4.457, 5.402, 13.845], [7.072, 2.292, 10.964], [9.907, 8.514, 10.398], [1.445, 10.009, 11.249], [9.209, 6.753, 8.347], [0.376, 6.528, 6.529], [5.028, 0.92, 8.598], [5.51, 8.226, 12.485], [9.854, 1.72, 9.012], [5.696, 10.062, 8.098], [9.309, 6.097, 6.899], [1.32, 4.409, 7.51], [2.015, 6.068, 17.088], [7.42, 10.113, 21.045], [5.81, 8.804, 19.237], [2.166, 2.377, 22.811], [5.67, 3.748, 21.335], [7.763, 8.886, 17.127], [0.997, 4.808, 17.05], [3.922, 6.332, 22.438], [0.468, 10.026, 17.828], [2.17, 3.747, 21.338], [4.482, 0.468, 14.536], [9.169, 8.999, 21.338], [7.16, 4.296, 17.436], [5.672, 5.187, 22.862], [7.467, 2.385, 18.661], [9.734, 8.253, 17.102], [7.418, 7.587, 20.854], [0.422, 6.334, 22.438], [0.417, 7.586, 20.854], [9.17, 7.628, 22.811], [5.888, 0.973, 18.136], [2.1, 9.523, 16.506], [5.671, 10.437, 22.861], [2.021, 2.661, 16.547], [3.356, 8.949, 15.08], [9.092, 3.644, 19.158], [0.139, 2.491, 17.251], [2.167, 7.627, 22.813], [2.988, 0.905, 16.132], [2.169, 8.998, 21.339], [7.421, 6.333, 22.437], [3.914, 7.586, 20.855], [5.582, 3.373, 19.258], [0.42, 1.084, 22.436], [0.42, 10.111, 21.048], [0.141, 1.212, 18.808], [3.146, 9.12, 18.17], [2.228, 1.772, 18.621], [3.069, 5.986, 18.33], [0.416, 2.335, 20.852], [5.806, 9.594, 15.25], [8.766, 0.928, 19.094], [9.356, 4.47, 17.33], [7.406, 7.57, 18.778], [9.17, 10.437, 22.861], [3.913, 2.335, 20.852], [5.36, 4.925, 17.763], [0.421, 4.863, 21.048], [2.17, 10.436, 22.862], [5.912, 1.621, 15.352], [5.667, 2.378, 22.807], [1.232, 7.486, 17.042], [4.275, 7.616, 18.716], [2.172, 5.185, 22.863], [3.92, 1.084, 22.436], [9.167, 2.378, 22.807], [3.92, 4.862, 21.048], [5.667, 7.628, 22.809], [9.17, 3.749, 21.336], [8.052, 1.993, 16.775], [7.42, 1.085, 22.434], [3.919, 10.111, 21.048], [9.097, 8.535, 19.213], [2.624, 3.527, 14.819], [5.669, 8.999, 21.337], [4.219, 1.917, 18.731], [7.415, 2.338, 20.851], [5.8, 6.109, 19.269], [7.025, 0.207, 16.439], [9.171, 5.187, 22.861], [8.963, 6.355, 17.879], [7.421, 4.864, 21.046], [6.524, 3.673, 13.341], [5.088, 7.628, 14.851], [5.343, 6.905, 16.982], [3.7, 9.506, 11.479], [3.852, 3.389, 17.39], [0.192, 9.299, 15.449], [7.911, 2.504, 14.469], [0.43, 1.269, 14.663], [8.822, 4.493, 15.306], [1.148, 1.396, 12.574], [8.457, 0.228, 14.906]]}, "structure_after_r2SCAN": {"cell_angstrom": [10.5, 10.5, 28.0], "elements": "Si O O Si Si O O O O Si O O O Si O Si O Si O O O O Si O Si Si Si Si O O Si O O O Si Si Si Si O O O O Si O O O Si O O O O O O O O Si O O O O O O O O O Si O Si O Si O Si O O O Hf O O Hf O Hf Hf Hf O O Hf Hf O Hf O O O Hf O Hf O O O O O Hf Hf O O Hf O Hf O O O O O O Hf Hf O O Hf O O O O O Hf O Hf O O O Hf O Hf O O O Hf Hf O O Hf O O O O Gd O Gd O O Gd O O Gd O", "tags": "0111101011101010110111000111001100110100100001010011111111011110001000012122112121212112222112111121222122111121111221221211222222122112121121211111111111", "positions_angstrom": [[6.169, 8.598, 8.519], [5.742, 0.85, 12.732], [9.535, 3.075, 9.901], [8.682, 2.146, 11.004], [8.673, 5.834, 14.391], [3.147, 6.063, 6.759], [0.876, 5.745, 11.068], [7.966, 6.501, 6.016], [5.467, 8.068, 9.914], [6.219, 7.307, 11.218], [10.044, 10.018, 12.766], [3.481, 0.656, 8.179], [1.709, 5.595, 13.525], [1.668, 5.991, 7.45], [7.783, 7.278, 10.74], [1.436, 3.488, 6.15], [0.536, 7.771, 12.624], [0.262, 9.024, 11.638], [7.749, 8.847, 8.71], [2.906, 7.536, 11.204], [5.048, 0.823, 10.241], [3.382, 5.102, 10.455], [9.06, 3.06, 6.496], [9.16, 4.525, 7.14], [2.323, 1.757, 8.367], [0.514, 6.161, 12.573], [2.968, 4.929, 14.248], [2.292, 6.292, 10.442], [2.502, 4.258, 5.137], [5.231, 5.897, 5.359], [8.74, 7.818, 9.514], [7.022, 5.97, 14.005], [0.892, 1.212, 8.888], [1.892, 6.64, 8.929], [5.673, 1.823, 11.461], [10.046, 10.33, 14.397], [6.396, 6.218, 6.503], [6.018, 5.001, 13.006], [6.425, 4.864, 7.44], [9.197, 1.808, 7.529], [9.177, 7.058, 15.266], [5.918, 7.503, 7.359], [6.14, 3.351, 6.864], [2.119, 2.193, 6.814], [5.834, 2.175, 7.933], [3.009, 2.833, 9.323], [3.899, 4.96, 5.787], [5.986, 5.727, 11.565], [10.445, 3.09, 5.556], [4.702, 3.563, 6.114], [3.189, 0.471, 12.98], [2.025, 3.191, 11.75], [9.541, 5.654, 13.02], [9.246, 2.202, 12.491], [3.156, 5.86, 15.607], [3.218, 3.54, 10.777], [4.631, 3.054, 11.42], [9.114, 0.767, 10.133], [7.493, 2.953, 5.981], [4.477, 5.256, 13.631], [7.091, 2.312, 10.864], [9.968, 8.521, 10.301], [1.512, 9.95, 11.195], [9.209, 6.753, 8.347], [0.376, 6.528, 6.529], [5.028, 0.92, 8.598], [5.577, 8.151, 12.453], [9.854, 1.72, 9.012], [5.696, 10.062, 8.098], [9.309, 6.097, 6.899], [1.32, 4.409, 7.51], [2.148, 5.959, 16.917], [7.609, 9.951, 20.831], [5.982, 8.625, 19.049], [2.355, 2.216, 22.597], [5.859, 3.587, 21.122], [7.904, 8.743, 17.0], [1.138, 4.69, 16.887], [4.111, 6.17, 22.224], [0.673, 9.896, 17.682], [2.359, 3.586, 21.124], [4.578, 0.396, 14.434], [9.358, 8.837, 21.124], [7.332, 4.129, 17.25], [5.862, 5.025, 22.648], [7.646, 2.23, 18.491], [9.879, 8.114, 16.936], [7.607, 7.425, 20.64], [0.611, 6.172, 22.224], [0.606, 7.424, 20.64], [9.359, 7.467, 22.597], [6.053, 0.812, 18.025], [2.202, 9.407, 16.309], [5.861, 10.275, 22.647], [2.144, 2.557, 16.419], [3.381, 8.91, 14.8], [9.233, 3.522, 18.982], [0.287, 2.379, 17.134], [2.356, 7.465, 22.599], [3.101, 0.799, 16.01], [2.358, 8.836, 21.126], [7.611, 6.172, 22.223], [4.104, 7.424, 20.641], [5.762, 3.228, 19.058], [0.609, 0.923, 22.222], [0.609, 9.95, 20.834], [0.334, 1.069, 18.66], [3.353, 8.924, 17.866], [2.397, 1.698, 18.475], [3.183, 5.882, 18.167], [0.605, 2.174, 20.638], [5.831, 9.473, 15.197], [8.975, 0.805, 18.949], [9.522, 4.34, 17.166], [7.59, 7.408, 18.601], [9.359, 10.275, 22.648], [4.102, 2.174, 20.638], [5.545, 4.76, 17.562], [0.611, 4.701, 20.834], [2.36, 10.274, 22.648], [5.981, 1.499, 15.315], [5.856, 2.217, 22.593], [1.351, 7.366, 16.821], [4.46, 7.446, 18.509], [2.362, 5.024, 22.649], [4.109, 0.923, 22.222], [9.356, 2.217, 22.593], [4.109, 4.7, 20.834], [5.857, 7.466, 22.596], [9.359, 3.588, 21.122], [8.198, 1.783, 16.644], [7.61, 0.923, 22.22], [4.108, 9.95, 20.834], [9.286, 8.384, 19.026], [2.685, 3.411, 14.686], [5.858, 8.838, 21.123], [4.391, 1.799, 18.526], [7.604, 2.176, 20.637], [5.975, 5.95, 19.064], [7.113, 0.018, 16.325], [9.36, 5.025, 22.648], [9.136, 6.217, 17.7], [7.61, 4.702, 20.832], [6.553, 3.548, 13.21], [5.084, 7.506, 14.689], [5.48, 6.718, 16.794], [3.749, 9.461, 11.411], [4.022, 3.274, 17.2], [0.262, 9.191, 15.318], [7.956, 2.382, 14.391], [0.468, 1.165, 14.575], [8.929, 4.391, 15.181], [1.213, 1.382, 12.488], [8.49, 0.051, 14.782]]}, "run_times": ["melt and quench of 2 cells with the learned potential PET-MAD, 64 runs (154 atoms): 1,945 to 4,539 s each on 4 vCPUs (AMD EPYC, Intel Xeon).", "r²SCAN relaxation in VASP, 128 runs (154 atoms): 628 to 22,147 s each on 16 vCPUs (AMD EPYC, Intel Xeon).", "HSE06 single point in VASP, 4 runs (154 atoms): 990 to 1,889 s each on 16 vCPUs (AMD EPYC)."]}